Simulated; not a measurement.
{"formula": "Mg3Se2S", "space_group": "Cc", "property": "point defect", "of": {"defect": "Al on Mg's site", "site": ["Mg", "4a", 0.0032, 0.2436, 0.5133]}, "method": {"name": "r²SCAN+rVV10 supercell at one k-point, searched from several starting structures in PBEsol, corrected for its size, and set against HSE06's band edges", "program": "VASP 6.6.1, with our DFT code for the band edges and the permittivity, and pydefect 0.10.1 for the correction", "known_error": "Twenty donors' levels were 0.15 eV from measured ones on average, but the seven deeper than 0.1 eV were 0.4 off and the worst 1.4; formation energies were 0.5 eV off for Schottky and Frenkel pairs, nearly all in halides, and a like calculation of neutral oxygen vacancies was 0.8 eV off."}, "notes": ["The remaining notes are on the crystal's structure and ground state.", "The gap in r²SCAN+rVV10 is typically 20 to 30% too narrow, by our tests."], "caution": "Some of these results are doubtful; see the notes after them.", "values": {"host_band_gap_eV": 3.85, "stable_charges": [1, 0], "further_charges_may_be_stable": true, "transition_levels": [{"charges": "+1/0", "above_valence_band_eV": null, "below_conduction_band_eV": null}], "formation_energy_with_fermi_level_at_valence_band_top_eV": {"+1": -2.39, "0": null, "-1": 5.02}, "formation_energy_with_fermi_level_in_mid_gap_eV": -0.46, "growth_for_these_energies": {"favours_the_defect": "most", "chemical_potentials_from_elements_at_0_K_eV": {"Al": 0.0, "Mg": -1.23}, "in_equilibrium_with": ["the phases into which the crystal would decompose, in its place", "elemental Al", "solid MgS from the Materials Project", "solid MgAl₂S₄ from the Materials Project"]}, "unpaired_electrons": {"+1": 0, "0": 1}}, "structure": {"cell": {"a": 7.143, "b": 12.379, "c": 7.138, "beta": 109.4}, "sites": [["Mg", "4a", 0, 0.0774, 0], ["Mg", "4a", 0.0032, 0.2436, 0.5133], ["Mg", "4a", 0.0176, 0.4162, 0.0138], ["Se", "4a", 0.3811, 0.0839, 0.1337], ["Se", "4a", 0.3824, 0.2525, 0.6336], ["S", "4a", 0.3818, 0.4186, 0.1342]], "relaxed_in": "r²SCAN+rVV10", "starting_structure": "a calculated one from the Alexandria database"}, "ground_state": {"method": "r²SCAN+rVV10", "program": "our DFT code", "energy_above_hull_meV_per_atom": 39, "magnetic_order": "none"}, "notes_on_the_results": {"notes": ["Charges from +1 to −1 were calculated, in a supercell of 48 atoms whose images lie 10.9 Å apart. There, at one mean-value k-point, away from Γ, VASP relaxed 14 defect structures with PBEsol, and then, with r²SCAN+rVV10, the best at each charge that the defect held. A relaxation stops, often at its first step in the second functional, once it is predicted to gain under 4 meV more in the first or 8 meV in the second, and that gain is counted. One that runs out of steps may have up to 50 meV left. The size correction (after Kumagai and Oba) uses a static permittivity of 6.5. Of three sites it is on the one that is lowest at a charge of +1, by 0.01 and 0.06 eV in PBEsol. Its other charges were started only there, and on another site its levels may differ.", "Aligned by the mean electrostatic potential, HSE06's valence-band top lies 0.36 eV below r²SCAN+rVV10's, and its conduction-band bottom 0.03 eV above r²SCAN+rVV10's, whose gap is 3.46 eV with the supercell's settings. Unless it is said below, a deep level stays put while those edges move, so its depth changes by that edge's shift.", "It isn't known whether the defect can turn negative.", "At a charge of +1, it has 1 S at 2.30 Å and 3 Se at 2.42 Å, where Mg had 1 S at 2.45 Å and 3 Se at 2.56 Å. At a charge of 0 the defect has the localised electron. 29% of its orbital is on one Al, with 34% in all on two Se and 15% on one S nearby. The Al's bond to S, of 2.30 Å, lengthens by 0.09 Å, and its 3 bonds to Se, of 2.42 Å, lengthen by between 0.09 and 0.25 Å. The Al moves 0.44 Å relative to those neighbours.", "At a charge of −1 it or the atoms near it can rearrange, but the best such structure that was found misses being stable by 0.06 eV where it comes nearest: it has 1 S at 2.37 Å and 2 Se at 2.51 Å, where Mg had 1 S at 2.45 Å and 3 Se at 2.56 Å (of which 1 Se is now 3.73 Å away), and lies 1.3 Å off the site.", "These energies put the crystal 39 meV per atom above its competing phases of other formulas, so it is taken as level with them, which narrows the chemical potentials' range or fixes them.", "The following capture's numbers are only for information, and aren't settled, since the energy of one of its two charges isn't. At a charge of 0 the defect can capture a hole from the valence-band top, which frees 3.50 eV. The atoms then move, by 4.9 amu^½ Å in mass-weighted distance, and give 1.18 eV to phonons, so the emission peaks at 2.32 eV. Of that relaxation, 0.17 eV is the correction for the cell's size, mostly for the ions' polarisation beyond it. The motion and its forces are only those within the cell. By the forces that set off that motion, the phonons' mean energy is 29 meV, and so the Huang–Rhys factor is 40. That makes the band 0.44 eV wide at half its height in the cold, and 0.61 eV at 300 K. The two states' parabolas cross 1.1 eV up, which is the classical barrier to capture without light. Any error in HSE06's gap passes into these energies.", "At a charge of 0 the electron is loosely trapped. In our tests such ones came out up to 1.1 eV deeper than in HSE06, so that charge's energy and levels aren't settled.", "These numbers aren't settled, and are only for information. With the Fermi level at the valence-band top, the formation energy came out at 1.11 eV at a charge of 0. A localised carrier's energy is from an orbital of the distorted cell without it, and moves with its band edge from r²SCAN to HSE06. Counted from the valence-band top, the runs put the level (+1/0) at 3.50 eV.", "With the Fermi level less than 2.39 eV above the valence-band top its energy is below zero, so it would form until it had pushed the Fermi level back.", "Only the nearest neighbours are listed, so longer bonds may be left out. HSE06 often makes so wide a gap too narrow, by a few tenths of an eV or, in the widest, by over 2 eV, so levels may lie further from one edge or both than is given, and one just inside the true gap may be missed. The edges' error also passes into the formation energies of charged states, and of those with a shallow or localised carrier."]}, "run_times": {"this_property": ["Our DFT code, r²SCAN single point (12 atoms, 36 k-points): 11 s on 4 vCPUs (Intel Xeon Platinum 8488C).", "Our DFT code, r²SCAN single point (12 atoms, 135 k-points): 3 s on one H100 GPU.", "Our DFT code, r²SCAN single point with band energies, 3 runs (12 atoms): from 11 s (36 k-points, bands at 13 k-points) to 34 s (36 k-points, bands at 78 k-points) on 4 vCPUs, summing to 62 s.", "Our DFT code, HSE06 single point with band energies (12 atoms, 3×3×3 k-mesh, bands at 3 k-points): 65 s on 16 vCPUs (AMD EPYC).", "Our DFT code, r²SCAN DFPT Γ-point phonons, permittivity and Born charges with their ground state (12 atoms, 36 k-points, further k-points of its own for the field's response): 52 s on 16 vCPUs (AMD EPYC).", "pydefect, finite-size charge corrections, 16 runs: 2 to 3 s each on 4 vCPUs, summing to 41 s.", "Its runs, timed or not, include those on the perfect crystal, and any on an element, but not those behind its hull of competing phases."]}}